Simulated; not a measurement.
{"formula": "Ca4TbO(BO3)3", "space_group": "Cm", "property": "piezoelectric response", "method": {"name": "r²SCAN, from the Berry phases and stresses of strained cells, the Born charges and the vibrations at Γ, at 0 K", "program": "our DFT code", "known_error": "In our tests of r²SCAN on three crystals like wurtzite, d₃₃ was 2 to 20% from the measured one, and a soft crystal's coefficients, or those whose electrons' and atoms' parts largely cancel, can be much further off; none of those tests used our PAW files with 4f in the core."}, "notes": ["The coefficients are the independent ones of one domain, in Voigt's notation, with x along a and y in the plane of a and b. e is for a held strain, and d for a free crystal. Both change sign in the inverted crystal.", "The remaining notes are on the crystal's structure and ground state.", "Tb is calculated as trivalent, with its 4f electrons held in the core, so their moment and levels are left out. Its PAW file is pslibrary's, regenerated with an added f projector that was set by agreement with VASP.", "Tb's filled 4f level can really lie above the anions' bands, and narrow the gap greatly.", "The gap in r²SCAN is usually too narrow, unless a real 4f level lies inside it."], "values": {"largest_longitudinal_e_C_per_m2": 0.9, "largest_longitudinal_d_pC_per_N": 7.6, "largest_shear_d_pC_per_N": 13.9, "size_of_hydrostatic_d_pC_per_N": 2.7, "largest_longitudinal_g_mV_m_per_N": 72.7, "largest_thickness_coupling_k2_percent": 4.4, "largest_shear_thickness_coupling_k2_percent": 7.8, "largest_clamped_film_e31f_C_per_m2": 0.73, "largest_harvesting_figure_GPa": 5.6, "e_C_per_m2": {"e11": 0.27, "e12": 0.48, "e13": -0.19, "e15": 0.25, "e24": 0.28, "e26": 0.65, "e31": 0.39, "e32": 0.53, "e33": -0.16, "e35": -0.09}, "d_pC_per_N": {"d11": 1.7, "d12": 3.3, "d13": -3.5, "d15": 5.5, "d24": 8.2, "d26": 11.2, "d31": 2.7, "d32": 3.3, "d33": -3.7, "d35": -1.8}, "elastic_constants_GPa": {"C11": 179, "C12": 70.5, "C13": 86.1, "C22": 184, "C23": 72.0, "C33": 170, "C44": 28.4, "C55": 46.5, "C66": 54.5, "C15": 4.5, "C25": 0.4, "C35": 4.6, "C46": 4.6}}, "structure": {"cell": {"a": 8.064, "b": 15.968, "c": 3.536, "beta": 101.28}, "sites": [["Ca", "4b", 0, 0.1122, 0], ["Ca", "4b", 0.1215, 0.3171, 0.3268], ["Tb", "2a", 0.3605, 0, 0.6739], ["B", "2a", 0.7324, 0, 0.3723], ["B", "4b", 0.309, 0.1938, 0.7545], ["O", "2a", 0.1879, 0, 0.0945], ["O", "2a", 0.5581, 0, 0.2757], ["O", "4b", 0.1508, 0.1722, 0.5574], ["O", "4b", 0.3188, 0.4252, 0.4205], ["O", "4b", 0.3298, 0.2683, 0.9521], ["O", "4b", 0.4458, 0.1414, 0.75]], "relaxed_in": "r²SCAN", "starting_structure": "a calculated one from the Open Quantum Materials Database"}, "ground_state": {"method": "r²SCAN", "program": "our DFT code", "energy_above_hull_meV_per_atom": 2, "magnetic_order_without_4f_moments": "none"}, "notes_on_the_results": {"notes": ["The longitudinal e is largest in size along (x, y, z) = (0.58, 0.76, 0.29), at +0.90 C/m². Of that, −0.21 comes from the electrons with the atoms held, and +1.11 from the atoms' shifts.", "A plate's most nearly longitudinal thickness vibration has a coupling k² of up to 4.4%, with the plate's normal along (x, y, z) = (0.59, 0.75, 0.30). Along it, the static permittivity with the cell held is 10.9, and the stiffness against stretching is 181 GPa. A shear thickness vibration's k² is up to 7.8%, with the normal along b. Its motion is along (x, y, z) = (0.98, 0.00, 0.20), with an e of 0.69 C/m² in size and a stiffness at zero field of 55.2 GPa. The static permittivity along that normal is 11.6.", "In a film that its substrate holds in the plane, the transverse coefficient e₃₁,f, which is the charge on its faces for a stretch in the plane, is up to 0.73 C/m² in size, with the film's normal along (x, y, z) = (0.40, 0.00, 0.92). With that normal, e₃₁,f is +0.73 C/m² for a stretch along (x, y, z) = (0.00, 1.00, 0.00), against +0.38 for one across that. Of the +0.73, −0.27 comes from the electrons with the atoms held, and +1.00 from the atoms' shifts. The harvesting figure e₃₁,f²/ε is up to 5.6 GPa, with the normal along (x, y, z) = (0.37, 0.00, 0.93), where the film's relative permittivity is 10.8.", "In size, the largest longitudinal d is 7.6 pC/N, along (x, y, z) = (0.55, 0.78, 0.30). The largest voltage coefficient g of a plate with electrodes on its faces, which is d over the free crystal's permittivity, both along its normal, is 72.7 mV m/N, along (x, y, z) = (0.60, 0.75, 0.28). The largest shear coefficient of any cut is 13.9 pC/N in size, with the field along b, and the shear in a plane that contains the field. The hydrostatic coefficient, which is the polarisation that an equal pressure on all sides gives, is 2.7 pC/N in size."]}, "run_times": {"this_property": ["Our DFT code, r²SCAN DFPT Γ-point phonons, permittivity and Born charges with their ground state (18 atoms, 48 k-points): 8.3 min on 16 vCPUs (AMD EPYC).", "Our DFT code, r²SCAN single point with Berry-phase polarisation, 9 runs (18 atoms, 63 k-points): 20 to 25 s each on 4 vCPUs (AMD EPYC), summing to 3.3 min.", "Together these used 2.4 vCPU-hours."]}}